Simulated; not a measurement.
{"formula": "Sm2Mn12P7", "space_group": "P-6", "property": "surface energy and work function", "of": {"face": "(2 1 -3 0)", "terminations": ["Mn, with P (out of MnP) at 0.26 Å, Mn at 0.44 Å, P at 0.64 Å, Mn at 0.86 Å, Mn (out of MnP) at 0.96 Å, Mn at 1.55 Å and SmMnP at 1.70 Å beneath it as cut", "Mn, with P (out of MnP) at 0.27 Å, Mn (out of MnP) at 0.94 Å and Mn at 1.54 Å beneath it as cut"]}, "method": {"name": "r²SCAN on a slab", "program": "our DFT code", "known_error": "In our r²SCAN tests on four faces of Fe and Ni, work functions were 0.25 to 1.0 eV too low, and Fe's mean surface energy matched measurement; other magnets' are untested."}, "notes": ["The slab was started in the crystal's magnetic order, and no other was tried at the face.", "The surface stress is rough: in our test on one face of a metal, it went from 0.8 to 1.9 N/m with the mesh and the thickness.", "The moments are sizes, for each element's outermost atoms, however deep those lie. Each is within a sphere whose radius is about 0.4 of its atom's shortest bond, so a change in that bond at the face changes the value by that alone.", "The cut isn't flat, but goes round some atoms.", "The cut breaks 18.9 Sm–Mn (3.15 to 3.35 Å), 14.7 Mn–P (2.32 to 2.69 Å), 13.6 Mn–Mn (2.68 to 2.83 Å) and 8.4 Sm–P (2.92 to 2.94 Å) bonds per nm², for the two new faces together.", "The slab's two sides differ, so its energy and stress are their means, and any pair of numbers is in the order of the terminations.", "The slab is bare and stoichiometric. A learned potential (PET-OMat) chose its cut and starting positions, from which r²SCAN relaxed it, with its middle held. A reconstruction may have been missed, and no other thickness was tried.", "The remaining notes are on the crystal's structure and ground state.", "Sm is calculated as trivalent, with its 4f electrons held in the core, so their moment and levels are left out. Its PAW file is pslibrary's, regenerated with an added f projector that was set by agreement with VASP.", "r²SCAN can give a metal moments that are too large, or that the real one lacks, and can choose the wrong order.", "r²SCAN's large moments on Mn made several metals' volumes over 5% too large in our tests."], "caution": "The crystal's structure or ground state is in some doubt; see the notes after the results.", "values": {"mean_surface_energy_J_per_m2": 1.59, "work_function_eV": [3.29, 3.31], "mean_tensile_surface_stress_averaged_over_directions_N_per_m": 0.3, "outer_atoms_move_out_from_slab_middle_A": [{"Mn": -0.09}, {"Mn": -0.03}], "moment_within_spheres_of_topmost_atoms_μB": [{"Mn": 3.8}, {"Mn": 3.58}], "their_moment_within_spheres_in_the_crystal_μB": [{"Mn": 3.13}, {"Mn": 2.94}]}, "structure": {"cell": {"a": 9.708, "c": 3.717}, "sites": [["Sm", "1a", 0, 0, 0], ["Sm", "1d", "1/3", "2/3", 0.5], ["Mn", "3j", 0.0978, 0.3821, 0], ["Mn", "3j", 0.3929, 0.217, 0], ["Mn", "3k", 0.05, 0.7635, 0.5], ["Mn", "3k", 0.5377, 0.106, 0.5], ["P", "1e", "2/3", "1/3", 0], ["P", "3j", 0.0805, 0.6213, 0], ["P", "3k", 0.2518, 0.0447, 0.5]], "relaxed_in": "r²SCAN", "starting_structure": "a calculated one from the Materials Project", "slab": {"atoms": 84, "thickness_A": 12.7, "surface_cell": {"a": 3.72, "b": 25.67, "gamma": 90.0}}}, "ground_state": {"method": "r²SCAN", "program": "our DFT code", "energy_above_hull_meV_per_atom": 0, "magnetic_order_without_4f_moments": "antiferromagnetic"}, "notes_on_the_results": {"notes": ["Another cut of this face gives 1.51 J/m², as the mean of its two sides.", "The remaining notes are on the crystal's structure and ground state.", "A non-collinear magnetic order, of which none was calculated, is likely to be lower.", "In its magnetic order, a distortion strains the crystal by up to 0.2% and shifts atoms by up to 0.04 Å, which is averaged out in the structure that is given."]}, "run_times": {"this_property": ["The learned potential PET-OMat, first guess at the structure, which DFT may not use (42 atoms): 11 s on 4 vCPUs (Intel Xeon).", "The learned potential PET-OMat, screening and relaxations of candidate slabs, 3 runs (at most 96 atoms): from 54 s (1 face) to 4.0 min (4 faces) on 16 vCPUs (AMD EPYC), summing to 6.0 min.", "Our DFT code, r²SCAN relaxation in a fixed cell, 4 runs (spin-polarised, cell with vacuum): from 4.7 min (42 atoms, 40 k-points, 6 steps) to 26 min (84 atoms, 30 k-points, 5 steps) on 16 vCPUs, summing to 63 min.", "Our DFT code, r²SCAN relaxation in a fixed cell (84 atoms, 20 k-points, spin-polarised, cell with vacuum, 6 steps): 16 min on 32 vCPUs (Intel Xeon).", "Our DFT code, r²SCAN single point, 7 runs (spin-polarised): from 6.0 min (42 atoms, 90 k-points, cell with vacuum) to 27 min (84 atoms, 60 k-points, cell with vacuum) on 16 vCPUs (Intel Xeon), summing to 90 min.", "Our DFT code, r²SCAN single point (84 atoms, 60 k-points, spin-polarised, cell with vacuum): 16 min on 32 vCPUs (Intel Xeon).", "Together these used 59 vCPU-hours.", "These runs were for 5 cuts of its faces together."]}}